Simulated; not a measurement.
{"title": "SiH₄(g) → SiH₃* + H*, at the two atoms of one dimer (bare Si and bare Si) on otherwise Br-covered Si(001)-2×1", "sort": "dissociative adsorption", "process": "epitaxy on Si from the vapour, or its doping, pretreatment or contamination", "equation": "SiH₄(g) → SiH₃* + H*", "surface": "Br-covered Si(001)-2×1: rows of dimers, eight to a cell. Each dangling bond bears Br, except at the reacting site. The site is the two atoms of one dimer (Si and Si), which are bare. What it costs to uncover a site isn't counted. In the equation, * marks a group on the surface.", "molecules": ["silane"], "series": [{"series": "dissociative adsorption, as the cover of the other sites changes (reaction: SiH₄(g) → SiH₃* + H*; crystal: Si; face: (001)-2×1; at the two atoms of one dimer (bare Si and bare Si))", "what_changes": "the cover of the other sites", "here": "Br"}, {"series": "dissociative adsorption, as the reaction changes (crystal: Si; face: (001)-2×1; cover of the other sites: Br; at the two atoms of one dimer (bare Si and bare Si))", "what_changes": "the reaction", "here": "SiH₄(g) → SiH₃* + H*"}], "method": {"slab": "The slab has 7 atomic layers, and was built at the bulk's r²SCAN+rVV10 lattice constants. Its lowest two layers are held, as is the underside's ending of H. The top's reconstruction and cover were chosen, and weren't tested against others. For this record DFT relaxed all but the 64 held atoms of the slab's 158 (Si₁₁₂H₃₂Br₁₄), in a periodic cell of 15.37 by 15.37 Å at 90° (2.36 nm²) that is 27.5 Å high.", "dft": "Plane-wave PAW DFT in our DFT code, with a cutoff of 510 eV (around which the plane waves fade out), the single k-point (0.25, 0.25), Gaussian smearing of 0.02 eV and a dipole correction. Each gas is one molecule in a box, at the same cutoff. Structures were converged on r²SCAN+rVV10's own forces, to 0.03 eV/Å unless a doubt says otherwise, by our optimiser, in which a learned potential only chooses the next point. Each energy is then a single point with a search for lower electronic states, magnetic ones included. The values in HSE06-D3(BJ), rev-vdW-DF2 and RPBE are such single points on r²SCAN+rVV10's structures, and not those methods' own minima or saddles. RPBE has no dispersion term, so can put a state that dispersion binds, as it does a large adsorbed molecule, far too high.", "search": "Paths were searched with the potential PET-MAD (PET-MAD-S 1.6, learned from r²SCAN without spin), with D3(BJ) added. From 2 choices of reacting atoms it relaxed 97 poses with the bonds half made, tried to climb from 4 of them to saddles, and drove the bonds from 10 other starts, and found 9 paths, repeats included. 2 of the lowest paths were then tried in DFT. The record gives one that runs downhill from the gas if there is one, and otherwise the lowest, preferring those without side reactions. Each saddle has a negative curvature in DFT, and was followed down on both sides. A lower path, or another reaction altogether, may exist. Any barrier between the gas and the path's start wasn't searched for in DFT.", "clusters": "A value “on a cluster” is the slab's in HSE06-D3(BJ), plus the named method's less HSE06-D3(BJ)'s on H16Si10, which is cut from each structure around the reacting atoms, with H on its 12 cut bonds. A gas is its own cluster. Those runs are our DFT code's, all-electron and scalar-relativistic, with the functionals in x2c-TZVPPall with added diffuse functions, and with no counterpoise correction. CCSD(T) is on restricted Hartree–Fock orbitals, with a frozen core and frozen natural orbitals, in x2c-TZVPPall, and MP2 adds the step to x2c-QZVPPall with diffuse functions, without extrapolating. Whatever the cluster leaves out, such as most of a molecule's binding by dispersion, stays the hybrid's. As a test of the cut, the change from r²SCAN+rVV10 to HSE06-D3(BJ) in the barrier differs by 0.02 eV between cluster and slab, or 9% of that value.", "zero_point_terms": "They are harmonic, from the vibrations of 11 atoms at and around the reacting bonds, with all the others held. Each is for r²SCAN+rVV10's own states, and needn't suit a method whose value is between others.", "warnings": "The optimiser's points go through the program's interface for dynamics, which can warn of a trajectory's energy whenever the search jumps to an unrelated structure. A real change of electronic state at a given structure shows against its single point, and is then listed as a doubt."}, "known_errors": ["This sort of step missed our check against measurements. Against 3 measured activation energies of hydrides' and HCl's sticking on Si(001) and Ge(001), with zero-point terms added and the lowest of our mechanisms for each, r²SCAN+rVV10 was off by 0.33 eV on average (98% of their mean size), and too low in each. On the same structures the error was 0.26 eV (77%) in HSE06-D3(BJ), 0.21 eV (62%) in rev-vdW-DF2, 0.19 eV (57%) in RPBE. An apparent activation energy of sticking is only a rough measure of the saddle's energy from the gas.", "In 94 random steps of this kind, a second search with two to four times the tries found a path more than 0.1 eV lower, or one with no barrier, in 6, where barriers averaged 1.0 eV. Six slower ones hadn't ended, and neither search can find a mechanism that wasn't among its routes.", "On our structures, mostly of non-metals, VASP's single points repeated 133 of r²SCAN+rVV10's barriers to 0.008 eV on average (1% of their mean size), and 159 reaction energies to 0.012 eV (1%). A finer k-mesh moved such values by under 0.01 eV on average (under 1%), and by 0.17 eV at most.", "Energies are electronic ones, extrapolated to no smearing, with no zero-point, thermal or entropy terms and no spin–orbit coupling. They hold for this slab and coverage, and the slab's size wasn't varied for this case."], "reacting_bonds": {"site_and_mechanism": "SiH₃ goes to a surface Si atom and H to the other", "bonds_to_form": ["Si159–Si12", "H160–Si11"], "bonds_to_break": ["Si159–H160"]}, "outcome": "One saddle was found on the path.", "values": [{"quantity": "barrier", "definition": "The energy of the saddle less that of the path's start.", "eV": {"r²SCAN+rVV10": 0.21, "CCSD(T) on a cluster": 0.34, "HSE06-D3(BJ)": 0.24, "rev-vdW-DF2": 0.28, "RPBE": 0.24, "ωB97M-V on a cluster": 0.36}, "agreement": "The slab's 3 methods with dispersion span 0.07 eV, or 33% of r²SCAN+rVV10's value.", "zero_point_term_to_add_eV": {"r²SCAN+rVV10": -0.02}}, {"quantity": "saddle's energy from the gas", "definition": "The energy of the saddle less that of the reactants apart. It's negative where the saddle lies below the gas's level.", "eV": {"r²SCAN+rVV10": -0.34, "CCSD(T) on a cluster": -0.19, "HSE06-D3(BJ)": -0.46, "rev-vdW-DF2": -0.24, "RPBE": 0.3, "ωB97M-V on a cluster": -0.28}, "agreement": "The slab's 3 methods with dispersion agree on the sign, and span 0.22 eV, or 65% of r²SCAN+rVV10's value. RPBE, without dispersion, has the opposite sign to r²SCAN+rVV10.", "zero_point_term_to_add_eV": {"r²SCAN+rVV10": 0.03}}, {"quantity": "reverse barrier", "definition": "The energy of the saddle less that of the path's end.", "eV": {"r²SCAN+rVV10": 2.05, "CCSD(T) on a cluster": 2.19, "HSE06-D3(BJ)": 2.03, "rev-vdW-DF2": 1.91, "RPBE": 1.89, "ωB97M-V on a cluster": 2.15}, "agreement": "The slab's 3 methods with dispersion span 0.14 eV, or 7% of r²SCAN+rVV10's value.", "zero_point_term_to_add_eV": {"r²SCAN+rVV10": -0.04}}, {"quantity": "largest rise", "definition": "Each method's own largest rise from one state to a later one, between the reactants and the products, among the states that it calculated. In r²SCAN+rVV10 it's from the path's start to the saddle.", "eV": {"r²SCAN+rVV10": 0.21, "CCSD(T) on a cluster": 0.34, "HSE06-D3(BJ)": 0.24, "rev-vdW-DF2": 0.28, "RPBE": 0.3, "ωB97M-V on a cluster": 0.36}, "agreement": "The slab's 3 methods with dispersion span 0.07 eV, or 33% of r²SCAN+rVV10's value.", "zero_point_term_to_add_eV": {"r²SCAN+rVV10": -0.02}}, {"quantity": "adsorption energy", "definition": "The energy of the path's start less that of the reactants apart. It's negative where the gas binds, before it reacts. Only places near the reacting sites were searched.", "eV": {"r²SCAN+rVV10": -0.56, "CCSD(T) on a cluster": -0.54, "HSE06-D3(BJ)": -0.69, "rev-vdW-DF2": -0.52, "RPBE": 0.06, "ωB97M-V on a cluster": -0.64}, "agreement": "The slab's 3 methods with dispersion agree on the sign, and span 0.17 eV, or 30% of r²SCAN+rVV10's value. RPBE, without dispersion, has the opposite sign to r²SCAN+rVV10.", "zero_point_term_to_add_eV": {"r²SCAN+rVV10": 0.05}}, {"quantity": "reaction energy", "definition": "The energy of the path's end less that of the reactants apart. It's negative where the step releases energy. The product is the minimum in which this path ends, and may not be the lowest.", "eV": {"r²SCAN+rVV10": -2.39, "CCSD(T) on a cluster": -2.38, "HSE06-D3(BJ)": -2.49, "rev-vdW-DF2": -2.15, "RPBE": -1.6, "ωB97M-V on a cluster": -2.42}, "agreement": "The slab's 3 methods with dispersion agree on the sign, and span 0.34 eV, or 14% of r²SCAN+rVV10's value. RPBE, without dispersion, has the same sign as r²SCAN+rVV10.", "zero_point_term_to_add_eV": {"r²SCAN+rVV10": 0.07}}], "rate_constants": {"about": "log₁₀ of rates in s⁻¹ over one saddle at one site, by harmonic transition-state theory. Each takes its method's energies, and r²SCAN+rVV10's quantum vibrations of the atoms that the zero-point terms cover, with those under 50 cm⁻¹ raised to that. The spread is that of the methods with dispersion. It isn't the whole error, since tunnelling, other paths, anharmonic motion and the other atoms' entropy are left out. None is given where a barrier is too low for the theory, or from a molecule that the method binds by under 3kT. They haven't been checked against measurements, and aren't rates of growth or etching.", "tables": [{"of": "From the gas over the saddle. It's for a free site and an ideal gas at 1 Torr, and holds while adsorbed molecules mostly desorb again. None is given where they would mostly fill the site.", "rates": [{"celsius": 400, "log10_per_second": {"r²SCAN+rVV10": 4.6, "CCSD(T) on a cluster": 3.5, "HSE06-D3(BJ)": null, "rev-vdW-DF2": 3.8, "RPBE": -0.2, "ωB97M-V on a cluster": 4.1}}, {"celsius": 600, "log10_per_second": {"r²SCAN+rVV10": 4.2, "CCSD(T) on a cluster": 3.3, "HSE06-D3(BJ)": null, "rev-vdW-DF2": 3.6, "RPBE": 0.5, "ωB97M-V on a cluster": 3.8}}, {"celsius": 800, "log10_per_second": {"r²SCAN+rVV10": 4.0, "CCSD(T) on a cluster": 3.3, "HSE06-D3(BJ)": 4.5, "rev-vdW-DF2": 3.5, "RPBE": 1.0, "ωB97M-V on a cluster": 3.7}, "spread_in_decades": 1.2}, {"celsius": 1000, "log10_per_second": {"r²SCAN+rVV10": 3.9, "CCSD(T) on a cluster": 3.3, "HSE06-D3(BJ)": 4.3, "rev-vdW-DF2": 3.5, "RPBE": 1.3, "ωB97M-V on a cluster": 3.6}, "spread_in_decades": 1.0}]}, {"of": "From the path's start over the saddle. The molecule can desorb instead, so this doesn't rank gases by how readily they react.", "rates": [{"celsius": 400, "log10_per_second": {"r²SCAN+rVV10": 10.8, "CCSD(T) on a cluster": 9.8, "HSE06-D3(BJ)": 10.6, "rev-vdW-DF2": 10.3, "RPBE": null, "ωB97M-V on a cluster": 9.7}, "spread_in_decades": 1.1}, {"celsius": 600, "log10_per_second": {"r²SCAN+rVV10": 11.2, "CCSD(T) on a cluster": 10.4, "HSE06-D3(BJ)": 11.0, "rev-vdW-DF2": 10.8, "RPBE": null, "ωB97M-V on a cluster": 10.3}, "spread_in_decades": 0.9}, {"celsius": 800, "log10_per_second": {"r²SCAN+rVV10": 11.4, "CCSD(T) on a cluster": 10.8, "HSE06-D3(BJ)": 11.3, "rev-vdW-DF2": 11.1, "RPBE": null, "ωB97M-V on a cluster": 10.7}, "spread_in_decades": 0.7}, {"celsius": 1000, "log10_per_second": {"r²SCAN+rVV10": 11.5, "CCSD(T) on a cluster": 11.0, "HSE06-D3(BJ)": 11.4, "rev-vdW-DF2": 11.3, "RPBE": null, "ωB97M-V on a cluster": 10.9}, "spread_in_decades": 0.6}]}, {"of": "Backwards from the path's end over the saddle.", "rates": [{"celsius": 400, "log10_per_second": {"r²SCAN+rVV10": -2.3, "CCSD(T) on a cluster": -3.4, "HSE06-D3(BJ)": -2.2, "rev-vdW-DF2": -1.3, "RPBE": -1.1, "ωB97M-V on a cluster": -3.0}, "spread_in_decades": 2.1}, {"celsius": 600, "log10_per_second": {"r²SCAN+rVV10": 1.2, "CCSD(T) on a cluster": 0.3, "HSE06-D3(BJ)": 1.3, "rev-vdW-DF2": 2.0, "RPBE": 2.1, "ωB97M-V on a cluster": 0.6}, "spread_in_decades": 1.7}, {"celsius": 800, "log10_per_second": {"r²SCAN+rVV10": 3.4, "CCSD(T) on a cluster": 2.7, "HSE06-D3(BJ)": 3.4, "rev-vdW-DF2": 4.0, "RPBE": 4.1, "ωB97M-V on a cluster": 2.9}, "spread_in_decades": 1.3}, {"celsius": 1000, "log10_per_second": {"r²SCAN+rVV10": 4.9, "CCSD(T) on a cluster": 4.3, "HSE06-D3(BJ)": 4.9, "rev-vdW-DF2": 5.4, "RPBE": 5.5, "ωB97M-V on a cluster": 4.5}, "spread_in_decades": 1.1}]}]}, "notes": ["HSE06-D3(BJ)'s values, and those on a cluster that build on them, are less sure, since the program warned of the surface before the step and the saddle (dispersion reference change)."], "states": {"about": "All of these are r²SCAN+rVV10's, unless a key names another method. An atom's number is its place in the cell, and a bonded neighbour is any atom within about 1.3 times the sum of the covalent radii, which at a saddle can be a mere contact. Energies count from the surface before the step, with any arriving gas far away. An imaginary wavenumber is from DFT's curvature along a direction that the optimiser's model gave, so its size is a lower limit. Stiff vibrations are the harmonic ones above 1300 cm⁻¹, of the atoms around the reacting bonds alone. Bader's charges are left out where their basins were doubtful, and on a slab with covalent bonds between like atoms, where their signs can mislead. Löwdin's are on another scale, and are too positive by the electrons that their orbitals miss, as their mean shows. A slab's gap and edges are those of the whole thin slab at its k-points, surface states and underside included, so they aren't the material's own. Those points omit Γ, so they can overstate even the slab's gap, and serve only to compare states. Where a molecule has no bound empty level, its LUMO is a state of its box. The dipole is the whole cell's, and is positive where its positive end is on top.", "in_order": [{"state": "the surface before the step", "is": "a minimum", "bonded_neighbours_Å": {"Si11": "Si12 2.30, Si27 2.38, Si23 2.38", "Si12": "Si11 2.30, Si28 2.33, Si24 2.33"}, "loewdin_charges_e": {"Si11": -0.08, "Si12": 0.25, "mean of all atoms": 0.04}, "gap_eV": {"r²SCAN+rVV10": 1.17, "HSE06-D3(BJ)": 1.57}, "band_edges_from_the_vacuum_eV": {"r²SCAN+rVV10": {"highest_filled": -5.88, "lowest_empty": -4.71}, "HSE06-D3(BJ)": {"highest_filled": -6.12, "lowest_empty": -4.55}}, "dipole_e_Å": -0.86}, {"state": "the arriving gas", "is": "a molecule of SiH₄", "lengths_Å": {"Si159–H160": 1.48}, "stiff_vibrations_per_cm": [2237, 2242, 2243, 2244], "bonded_neighbours_Å": {"Si159": "H162 1.48, H161 1.48, H160 1.48, H163 1.48", "H160": "Si159 1.48"}, "loewdin_charges_e": {"Si159": 0.56, "H160": -0.08, "mean of all atoms": 0.05}, "homo_lumo_gap_eV": {"r²SCAN+rVV10": 8.81, "HSE06-D3(BJ)": 9.0}}, {"state": "the path's start", "is": "a minimum", "energy_eV": -0.56, "lengths_Å": {"Si159–Si12": 3.52, "H160–Si11": 1.76, "Si159–H160": 1.57}, "stiff_vibrations_per_cm": [1780, 2228, 2289, 2310], "bonded_neighbours_Å": {"Si11": "H160 1.76, Si23 2.35, Si27 2.35, Si12 2.38", "Si12": "Si11 2.38, Si24 2.39, Si28 2.39", "Si159": "H161 1.47, H162 1.47, H163 1.48, H160 1.57", "H160": "Si159 1.57, Si11 1.76"}, "loewdin_charges_e": {"Si11": 0.25, "Si12": -0.17, "Si159": 0.68, "H160": -0.08, "mean of all atoms": 0.04}, "gap_eV": {"r²SCAN+rVV10": 1.48, "HSE06-D3(BJ)": 1.89}, "dipole_e_Å": -0.55}, {"state": "the saddle", "is": "a saddle", "energy_eV": -0.34, "lengths_Å": {"Si159–Si12": 2.84, "H160–Si11": 1.58, "Si159–H160": 1.77}, "angles_deg": {"H160–Si159–Si12": 81, "Si159–H160–Si11": 114}, "imaginary_wavenumber_per_cm": 198, "stiff_vibrations_per_cm": [1774, 2153, 2235, 2277], "bonded_neighbours_Å": {"Si11": "H160 1.58, Si27 2.35, Si23 2.35, Si12 2.39, Si159 2.82", "Si12": "Si28 2.38, Si24 2.38, Si11 2.39, Si159 2.84", "Si159": "H161 1.47, H162 1.48, H163 1.49, H160 1.77, Si11 2.82, Si12 2.84", "H160": "Si11 1.58, Si159 1.77"}, "loewdin_charges_e": {"Si11": 0.22, "Si12": -0.17, "Si159": 0.65, "H160": -0.04, "mean of all atoms": 0.04}, "gap_eV": {"r²SCAN+rVV10": 1.5, "HSE06-D3(BJ)": 1.9}, "dipole_e_Å": -0.66}, {"state": "the path's end", "is": "a minimum", "energy_eV": -2.39, "lengths_Å": {"Si159–Si12": 2.35, "H160–Si11": 1.49, "Si159–H160": 3.35}, "stiff_vibrations_per_cm": [2178, 2220, 2233, 2248], "bonded_neighbours_Å": {"Si11": "H160 1.49, Si23 2.35, Si27 2.35, Si12 2.41", "Si12": "Si159 2.35, Si28 2.37, Si24 2.37, Si11 2.41", "Si159": "H162 1.48, H161 1.48, H163 1.48, Si12 2.35", "H160": "Si11 1.49"}, "loewdin_charges_e": {"Si11": 0.17, "Si12": 0.01, "Si159": 0.43, "H160": -0.03, "mean of all atoms": 0.04}, "gap_eV": {"r²SCAN+rVV10": 1.86, "HSE06-D3(BJ)": 2.32}, "dipole_e_Å": -0.77}]}, "structures": {"about": "Positions in Å of the reacting groups and the atoms that hold them, with the vacuum along +z. The slab is periodic in its plane, so two bonded atoms may be printed a cell apart. The minima and saddles are r²SCAN+rVV10's.", "the path's start": "Si11 8.71 7.69 14.74; Si12 11.03 7.69 15.29; Si23 7.80 5.76 13.74; Si24 11.42 5.86 13.80; Si27 7.80 9.61 13.74; Si28 11.42 9.51 13.80; Si159 8.48 7.68 17.71; H160 7.84 7.69 16.27; H161 9.27 6.45 17.82; H162 9.26 8.92 17.83; H163 7.24 7.68 18.53", "the saddle": "Si11 8.59 7.69 14.78; Si12 10.94 7.69 15.20; Si23 7.80 5.74 13.73; Si24 11.42 5.84 13.79; Si27 7.80 9.63 13.72; Si28 11.42 9.54 13.79; Si159 9.28 7.69 17.51; H160 8.03 7.69 16.26; H161 9.95 6.40 17.81; H162 9.96 8.96 17.82; H163 8.00 7.69 18.27", "the path's end": "Si11 8.37 7.69 14.97; Si12 10.78 7.69 15.07; Si23 7.79 5.77 13.74; Si24 11.42 5.80 13.79; Si27 7.79 9.60 13.75; Si28 11.42 9.58 13.79; Si159 10.99 7.72 17.41; H160 7.81 7.69 16.35; H161 10.31 6.50 17.89; H162 12.38 7.79 17.92; H163 10.21 8.90 17.85"}, "run_times": ["relaxations with the learned potential PET-MAD and D3(BJ) (158 atoms): 796 s on 8 vCPUs (AMD EPYC).", "search for the step's paths with the learned potential PET-MAD and D3(BJ) (163 atoms): 4,337 s on 16 vCPUs (AMD EPYC).", "r²SCAN+rVV10 relaxation in our DFT code, with the learned potential PET-MAD choosing the steps, 3 runs (158 to 163 atoms): 100 to 118 s each on 16 vCPUs (AMD EPYC).", "r²SCAN+rVV10 single point in our DFT code, with a search for lower electronic states, 6 runs (158 to 163 atoms): 138 to 256 s each on 16 vCPUs (AMD EPYC).", "r²SCAN+rVV10 relaxation of a molecule in our DFT code, with the learned potential PET-MAD choosing the steps (5 atoms): 19 s on 8 vCPUs (AMD EPYC).", "r²SCAN+rVV10 single point of a molecule in our DFT code, with a search for lower electronic states (5 atoms): 20 s on 8 vCPUs (AMD EPYC).", "r²SCAN+rVV10 search for saddles and their ends in our DFT code, with the learned potential PET-MAD choosing the steps (163 atoms): 1,353 s on 16 vCPUs (AMD EPYC).", "rev-vdW-DF2 single point of a molecule in our DFT code, with a search for lower electronic states (5 atoms): 10 s on 8 vCPUs (AMD EPYC).", "RPBE single point of a molecule in our DFT code, with a search for lower electronic states (5 atoms): 6 s on 8 vCPUs (AMD EPYC).", "HSE06-D3(BJ) single point of a molecule in our DFT code, with a search for lower electronic states (5 atoms): 15 s on 8 vCPUs (AMD EPYC).", "rev-vdW-DF2 single point in our DFT code, with a search for lower electronic states (158 atoms): 86 s on 16 vCPUs (AMD EPYC).", "RPBE single point in our DFT code, with a search for lower electronic states (158 atoms): 69 s on 16 vCPUs (AMD EPYC).", "HSE06-D3(BJ) single point in our DFT code, with a search for lower electronic states (158 atoms): 24 s on one H200.", "rev-vdW-DF2 single points on 3 structures in our DFT code, with a search for lower electronic states (163 atoms): 248 s on 16 vCPUs (AMD EPYC).", "RPBE single points on 3 structures in our DFT code, with a search for lower electronic states (163 atoms): 207 s on 16 vCPUs (AMD EPYC).", "HSE06-D3(BJ) single points on 3 structures in our DFT code, with a search for lower electronic states (163 atoms): 73 s on one H200.", "r²SCAN+rVV10 force constants by finite differences in our DFT code, 4 runs (158 to 163 atoms): 563 to 1,188 s each on 16 vCPUs (AMD EPYC).", "r²SCAN+rVV10 force constants by finite differences in our DFT code (5 atoms): 48 s on 8 vCPUs (AMD EPYC).", "single points of a molecule or a capped cluster in HSE06-D3(BJ), ωB97M-V, r²SCAN+rVV10, in a triple-zeta basis, in our DFT code, 5 runs (5 to 26 atoms): 3 to 45 s each on 8 vCPUs (AMD EPYC).", "CCSD(T) of a molecule or a capped cluster in a triple-zeta basis, with MP2 in a quadruple-zeta one, in our DFT code, 4 runs (21 to 26 atoms): 120 to 168 s each on 32 vCPUs (AMD EPYC).", "CCSD(T) of a molecule or a capped cluster in a triple-zeta basis, with MP2 in a quadruple-zeta one, in our DFT code (5 atoms): 4 s on 8 vCPUs (AMD EPYC)."]}